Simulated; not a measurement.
{"formula": "Zn2(O2)F4", "space_group": "C2/m", "property": "band gap", "method": {"name": "HSE06, without phonons or spin–orbit coupling", "program": "dft", "known_error": "We have no test on such magnets, and in our tests on 44 magnetic insulators of 3d metals HSE06 missed the measured gap by 0.7 eV on average."}, "notes": ["Whether the gap is direct is judged in the zone of the magnetic cell, which is twice as large as the crystal's primitive cell and folds its bands.", "The remaining notes are on the crystal's structure and ground state.", "r²SCAN+rVV10 can choose the wrong magnetic order, or give one to a crystal that really has none."], "caution": "The crystal's structure or ground state is in some doubt; see the notes after the results.", "values": {"band_gap_eV": 4.56, "gap_type": "indirect", "least_direct_gap_eV": 4.77, "sizes_of_the_largest_moments_within_atomic_spheres_μB": {"O": 0.56}}, "structure": {"cell": {"a": 5.392, "b": 3.104, "c": 12.287, "beta": 98.81}, "sites": [["Zn", "4i", 0.0614, 0, 0.1739], ["O", "4i", 0.4995, 0, 0.5489], ["F", "4i", 0.2442, 0, 0.7465], ["F", "4i", 0.3669, 0, 0.0943]], "relaxed_in": "r²SCAN+rVV10", "starting_structure": "a calculated one from the Alexandria database"}, "ground_state": {"method": "r²SCAN+rVV10", "program": "dft", "energy_above_hull_meV_per_atom": 76, "band_gap_eV": 2.67, "magnetic_order": "antiferromagnetic"}, "notes_on_the_results": {"notes": ["The remaining notes are on the crystal's structure and ground state.", "In its magnetic order, a distortion strains the crystal by up to 0.7% and shifts atoms by up to 0.05 Å, which is averaged out in the structure that is given."]}, "run_times": {"this_property": ["HSE06 single point with band energies (16 atoms, 42 k-points, bands at 9 k-points, spin-polarised): 1.8 min on 16 vCPUs (Intel Xeon)."]}}